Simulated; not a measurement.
{"formula": "BaMg2Au2Sn2", "space_group": "R-3m", "property": "Mössbauer parameters", "of": {"nucleus": "197Au"}, "method": {"name": "r²SCAN", "program": "dft", "known_error": "Those of linear gold(I) were 11 to 38% too small, and those of square-planar gold(III) up to 1.9 mm/s off, most of all where the measured one is near zero."}, "notes": ["Spin–orbit coupling is left out, which can move the gradients at and beside Au and Sn. In our tests it moved some heavy elements' by next to nothing, and Bi's in Bi₂Se₃ by over half.", "The line was fitted to shifts from −1.47 to +2.45 mm/s, so one outside that range may be further off."], "structure": {"cell": {"a": 4.681, "c": 27.774}, "sites": [["Ba", "3a", 0, 0, 0], ["Mg", "6c", 0, 0, 0.1386], ["Au", "6c", 0, 0, 0.4419], ["Sn", "6c", 0, 0, 0.2497]], "relaxed_in": "r²SCAN", "starting_structure": "a calculated one from the Alexandria database"}, "values": {"sites": {"Au": {"isomer_shift_mm_per_s": null, "quadrupole_splitting_mm_per_s": 1.91, "Vzz_1e21_V_per_m2": 18.0, "asymmetry": 0, "Vzz_axis": "along c"}}}, "ground_state": {"method": "r²SCAN", "program": "dft", "energy_above_hull_meV_per_atom": 52, "magnetic_order": "none"}, "notes_on_the_results": {"notes": ["The parameters are for atoms at rest. Velocities are for the γ ray of 77.3 keV. The splitting has the sign of eQVzz, for the ground level's tabulated quadrupole moment Q of +547 mb (Stone, IAEA, INDC(NDS)-0833, 2021).", "At Au the isomer shift comes out as +2.90 mm/s.", "By Löwdin's projections in the DFT code, Au's d orbitals hold 9.73 electrons, and dxy + dx²−y² − (dxz + dyz)/2 − dz² is −0.07, with z along the axis of Vzz. These counts move charge from anions to cations, so they compare only between sites with like neighbours, and to about 0.03 electron. A positive imbalance makes Vzz more positive, but uneven p orbitals, which aren't counted, often outweigh it.", "The isomer shift is against a source in Pt, from the density at the nucleus by a straight line that is fitted to the measured shifts of 12 sites. It misses those by nearly a fifth of their range, so the shift isn't given as a value."]}, "run_times": {"this_property": ["r²SCAN single point with electric field gradients (7 atoms, 2,700 k-points): 65 s on 4 vCPUs (Intel Xeon).", "r²SCAN single point with electric field gradients on a coarser k-mesh as a check (7 atoms, 1,323 k-points): 28 s on 4 vCPUs (Intel Xeon).", "r²SCAN single point (7 atoms, 578 k-points): 22 s on 4 vCPUs (AMD EPYC).", "Together these used 7.7 vCPU-minutes."]}}